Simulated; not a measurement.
{"formula": "Y3RhCu2", "space_group": "P-3m1", "property": "plasma frequency and Fermi velocity", "method": {"name": "r²SCAN", "program": "The DFT code and BoltzTraP2 26.3.1", "known_error": "In our tests on 28 metals, its plasma frequencies missed the measured ones by 13% in the median and were mostly too high, most of all in the magnets Fe and FeSn, at 1.7 and 2.6 times the measured."}, "notes": ["BoltzTraP2 interpolated the bands from 210 irreducible k-points. The sums over the Fermi surface are at 300 K, without spin–orbit coupling. The plasma frequency is Drude's, unscreened. All electrons are taken to have one mean free path λ, which isn't calculated. Correlations that make electrons heavier are left out."], "structure": {"cell": {"a": 4.868, "c": 5.988}, "sites": [["Y", "1a", 0, 0, 0], ["Y", "2d", "1/3", "2/3", 0.3381], ["Rh", "1b", 0, 0, 0.5], ["Cu", "2d", "1/3", "2/3", 0.8398]], "relaxed_in": "r²SCAN", "starting_structure": "a calculated one from the Alexandria database"}, "values": {"plasma_frequency_eV": 5.08, "rms_fermi_velocity_1e5_m_per_s": 5.43, "resistivity_times_mean_free_path_1e-16_ohm_m2": 10.9, "lowest_plasma_frequency_eV": 4.93, "highest_plasma_frequency_eV": 5.16, "resistivity_times_mean_free_path_along_best_axis_1e-16_ohm_m2": 10.7, "resistivity_times_mean_free_path_along_worst_axis_1e-16_ohm_m2": 11.5}, "ground_state": {"method": "r²SCAN", "program": "dft", "energy_above_hull_meV_per_atom": 23, "magnetic_order": "none"}, "notes_on_the_results": {"notes": ["The plasma frequency is 5.16 eV in the ab plane and 4.93 along c, with a root mean square of 5.08. On their own k-mesh, these sums have 0.69 states per eV and atom at the Fermi level.", "The resistivity times λ is 10.7 × 10⁻¹⁶ Ω m² in the ab plane and 11.5 along c, with a harmonic mean of 10.9."]}, "run_times": {"this_property": ["r²SCAN single point with band energies, 2 runs (6 atoms, 448 k-points): 15 s (bands at 94 k-points) and 17 s (bands at 210 k-points) on 4 vCPUs (AMD EPYC).", "r²SCAN single point with band energies (6 atoms, 448 k-points, bands at 320 k-points): 9 s on 16 vCPUs (AMD EPYC).", "BoltzTraP2, band interpolation and Boltzmann transport, 2 runs (6 atoms, 4 bands): 5 s (94 irreducible k-points) and 5 s (210 irreducible k-points) on 4 vCPUs (AMD EPYC).", "Together these used 5.2 vCPU-minutes."]}}